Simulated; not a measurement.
{"material": "Ni(111) on BaF₂(111) (fluorite structure)", "family": "metal films on oxides and halides", "design": {"metal": "Ni(111)", "substrate": "BaF2(111)"}, "interface": "Ni(111) on BaF₂(111) (fluorite structure)", "metal_structure": "fcc", "model": "A clean film on a clean face, at 0 K. It is strained to a common cell with at least six of its atoms to a layer, and never to a smaller one or a multiple of that, even where the two lattices match, so it usually meets the face at many different sites. The work of adhesion is the work to part them, or twice the metal's surface energy if that is less. The contact angle follows from it by the Young–Dupré equation.", "method": "r²SCAN+rVV10 with PAW at 450 eV, in the DFT code. The learned potential PET-MAD searched for the face's reconstruction and the film's placing, and DFT relaxed the lowest that it found, with the ceramic's lower half held and the film's outer layers rigid. There is no dipole correction. Each material's crystal and surface energy, and an insulator's band edges, were calculated once beforehand, and aren't among this design's timed runs.", "check_against_measurements": {"summary": "The work of adhesion was compared with published wetting, mostly read at second hand (Harding 1970, Ogino 1973, Li 1992, Gladkikh 2015, and others). Nearly all is of liquid drops, whose works were divided by 0.78, the median ratio of the liquids' measured tensions to the calculated surface energies. On 46 pairs, changes were 0.73 J/m² off, against 0.84 for predicting none, but changes of substrate alone were no better than predicting none, and Fe, Co and Ni on silica came out about 1 J/m² too low. So the least change is supported only for a change of metal. A single contact angle, fitted to all pairs, does better, at 0.60. Pairs that reacted in the laboratory were left out, though some are allowed here, such as Ti on MgO. The angle was not scored, and the height and the barrier are unchecked. Three pairs that were found later, on Y₂O₃ and BaTiO₃, were missed by 0.4 to 0.6 J/m², and leave those figures nearly as they are. Only 16 of the listed crystals were compared, so the rest are unchecked, as are films of Sb, Bi and compounds.", "properties": {"work of adhesion": {"bar": "missed, with an error in a change of 0.73 J/m² where at most 0.45 was allowed, and 73% of signs right where 80% were needed", "least_change_taken_as_resolved": "0.8 J/m²"}}, "failed": {"a work of adhesion's change between two substrates": "an error in a change of 0.68 J/m², against a bar of 0.45 and 0.60 for predicting no change"}}, "warnings": ["The pair was screened for reactions by a potential with no spin, which can miss this metal's."], "work_of_adhesion_J_per_m2": 0.58, "work_to_part_J_per_m2": 0.58, "work_to_part_before_sides_relax_J_per_m2": 0.74, "work_to_part_by_PET_MAD_J_per_m2": 0.4, "contact_angle_degrees": 140, "metal_surface_energy_J_per_m2": 2.47, "ceramic_surface_energy_mean_of_both_faces_J_per_m2": 0.43, "first_layer_above_highest_ceramic_atom_angstrom": 2.22, "first_layer_to_nearest_ceramic_atom": {"Ni–F": {"least_angstrom": 2.09, "mean_angstrom": 2.85}, "Ni–Ba": {"least_angstrom": 3.34, "mean_angstrom": 3.59}}, "area_angstrom2": 65.8, "film_principal_strains": [-0.014, -0.014], "angle_as_laid_between_film_shortest_in_plane_bond_and_face_shortest_repeat_degrees": 13.9, "k_mesh": [4, 4, 1], "electron_barrier_with_HSE06_edges_eV": 3.5, "ceramic_HSE06_gap_on_its_mesh_eV": 8.87, "barrier_range_over_the_middle_atoms_eV": 0.13, "barrier_definition": "The bulk's HSE06 conduction edge, lined up on the electrostatic potential at the slab's middle atoms, less the slab's r²SCAN+rVV10 Fermi level. The range is the span of those atoms' line-ups. That span is between single sites of a thin, relaxed slab, and isn't the mean's error. In 101 test designs the innermost atoms alone moved the mean by at most about 0.25 eV.", "bulk_HSE06_and_r2SCAN_edges_seconds_on_16_CPUs": 5, "structure_relaxed_by_PET_MAD": {"cell_angstrom": [[4.357, 7.546, 0.0], [-8.714, 0.0, 0.0], [0.0, 0.0, 28.153]], "elements": ["F", "F", "F", "F", "Ba", "Ba", "Ba", "Ba", "F", "F", "F", "F", "F", "F", "F", "F", "Ba", "Ba", "Ba", "Ba", "F", "F", "F", "F", "F", "F", "F", "F", "Ba", "Ba", "Ba", "Ba", "F", "F", "F", "F", "Ni", "Ni", "Ni", "Ni", "Ni", "Ni", "Ni", "Ni", "Ni", "Ni", "Ni", "Ni", "Ni", "Ni", "Ni", "Ni", "Ni", "Ni", "Ni", "Ni", "Ni", "Ni", "Ni", "Ni", "Ni", "Ni", "Ni", "Ni", "Ni", "Ni", "Ni", "Ni", "Ni", "Ni", "Ni", "Ni", "Ni", "Ni", "Ni", "Ni", "Ni", "Ni", "Ni", "Ni", "Ni", "Ni", "Ni", "Ni", "Ni", "Ni", "Ni", "Ni"], "positions_angstrom": [[0.006, 2.515, 5.5], [2.184, 6.288, 5.5], [-4.351, 2.515, 5.5], [-2.173, 6.288, 5.5], [-2.176, 1.257, 6.322], [0.002, 5.03, 6.322], [-6.533, 1.257, 6.322], [-4.355, 5.03, 6.322], [-4.351, 0.0, 7.232], [-2.172, 3.774, 7.232], [-8.708, 0.0, 7.232], [-6.529, 3.774, 7.232], [-2.177, 1.259, 8.972], [0.002, 5.032, 8.972], [-6.534, 1.259, 8.972], [-4.355, 5.032, 8.972], [-4.357, 0.0, 9.886], [-2.178, 3.773, 9.886], [0.0, 0.0, 9.886], [2.178, 3.773, 9.886], [0.002, 2.508, 10.827], [2.184, 6.294, 10.839], [-4.36, 2.525, 10.832], [-2.166, 6.296, 10.83], [0.06, 7.542, 12.598], [-2.16, 3.789, 12.593], [-4.374, 7.511, 12.594], [-6.558, 3.835, 12.596], [-0.008, 2.46, 13.468], [2.191, 6.303, 13.502], [-4.394, 2.573, 13.466], [-2.111, 6.311, 13.47], [-2.288, 1.32, 14.401], [0.057, 4.888, 14.489], [-6.523, 1.266, 14.135], [-4.255, 5.135, 14.406], [0.851, 6.746, 16.705], [1.566, 9.039, 16.454], [-0.824, 8.47, 16.667], [-3.171, 7.893, 16.659], [3.209, 7.305, 16.698], [2.187, 11.373, 16.667], [-0.156, 10.766, 16.717], [-2.496, 10.21, 16.661], [3.889, 9.642, 16.721], [-1.52, 6.165, 16.724], [0.483, 13.083, 16.46], [6.876, 12.531, 16.697], [4.527, 11.996, 16.46], [2.189, 6.343, 18.677], [2.851, 8.667, 18.65], [0.515, 8.101, 18.643], [-1.83, 7.507, 18.674], [-4.167, 6.91, 18.631], [3.534, 11.009, 18.634], [1.196, 10.389, 18.637], [-1.17, 9.831, 18.673], [5.204, 9.24, 18.673], [4.199, 13.304, 18.653], [1.834, 12.724, 18.646], [-0.488, 12.151, 18.65], [5.852, 11.567, 18.618], [3.529, 5.955, 20.652], [4.2, 8.277, 20.652], [1.854, 7.697, 20.652], [-0.492, 7.116, 20.652], [-2.838, 6.536, 20.652], [4.87, 10.599, 20.652], [2.524, 10.019, 20.652], [0.178, 9.438, 20.652], [-2.168, 8.858, 20.652], [5.54, 12.921, 20.652], [3.194, 12.341, 20.652], [0.848, 11.76, 20.652], [-1.498, 11.18, 20.652], [0.848, 6.729, 22.653], [1.519, 9.051, 22.653], [-0.827, 8.471, 22.653], [-3.173, 7.89, 22.653], [3.194, 7.31, 22.653], [2.189, 11.373, 22.653], [-0.157, 10.793, 22.653], [-2.503, 10.212, 22.653], [3.864, 9.632, 22.653], [-1.498, 6.149, 22.653], [0.513, 13.115, 22.653], [6.881, 12.534, 22.653], [4.535, 11.954, 22.653]]}, "structure_relaxed_by_DFT": {"cell_angstrom": [[4.357, 7.546, 0.0], [-8.714, 0.0, 0.0], [0.0, 0.0, 28.153]], "elements": ["F", "F", "F", "F", "Ba", "Ba", "Ba", "Ba", "F", "F", "F", "F", "F", "F", "F", "F", "Ba", "Ba", "Ba", "Ba", "F", "F", "F", "F", "F", "F", "F", "F", "Ba", "Ba", "Ba", "Ba", "F", "F", "F", "F", "Ni", "Ni", "Ni", "Ni", "Ni", "Ni", "Ni", "Ni", "Ni", "Ni", "Ni", "Ni", "Ni", "Ni", "Ni", "Ni", "Ni", "Ni", "Ni", "Ni", "Ni", "Ni", "Ni", "Ni", "Ni", "Ni", "Ni", "Ni", "Ni", "Ni", "Ni", "Ni", "Ni", "Ni", "Ni", "Ni", "Ni", "Ni", "Ni", "Ni", "Ni", "Ni", "Ni", "Ni", "Ni", "Ni", "Ni", "Ni", "Ni", "Ni", "Ni", "Ni"], "positions_angstrom": [[0.006, 2.515, 5.5], [2.184, 6.288, 5.5], [-4.351, 2.515, 5.5], [-2.173, 6.288, 5.5], [-2.176, 1.257, 6.322], [0.002, 5.03, 6.322], [-6.533, 1.257, 6.322], [-4.355, 5.03, 6.322], [-4.351, 0.0, 7.232], [-2.172, 3.774, 7.232], [-8.708, 0.0, 7.232], [-6.529, 3.774, 7.232], [-2.177, 1.259, 8.972], [0.002, 5.032, 8.972], [-6.534, 1.259, 8.972], [-4.355, 5.032, 8.972], [-4.357, 0.0, 9.886], [-2.178, 3.773, 9.886], [0.0, 0.0, 9.886], [2.178, 3.773, 9.886], [-0.002, 2.508, 10.798], [2.181, 6.29, 10.804], [-4.362, 2.524, 10.798], [-2.169, 6.292, 10.8], [0.071, 7.539, 12.557], [-2.172, 3.782, 12.552], [-4.395, 7.5, 12.556], [-6.561, 3.845, 12.556], [-0.018, 2.46, 13.433], [2.185, 6.296, 13.472], [-4.399, 2.572, 13.428], [-2.111, 6.307, 13.433], [-2.317, 1.309, 14.388], [0.048, 4.897, 14.416], [-6.532, 1.264, 13.979], [-4.249, 5.135, 14.395], [0.842, 6.73, 16.71], [1.548, 9.028, 16.45], [-0.837, 8.456, 16.668], [-3.18, 7.881, 16.663], [3.198, 7.29, 16.705], [2.182, 11.362, 16.683], [-0.17, 10.759, 16.714], [-2.507, 10.197, 16.667], [3.876, 9.626, 16.719], [-1.522, 6.149, 16.722], [0.479, 13.075, 16.458], [6.862, 12.516, 16.708], [4.519, 11.976, 16.454], [2.181, 6.331, 18.68], [2.846, 8.655, 18.664], [0.514, 8.086, 18.638], [-1.84, 7.494, 18.68], [-4.179, 6.898, 18.629], [3.527, 10.988, 18.641], [1.184, 10.378, 18.625], [-1.173, 9.816, 18.679], [5.197, 9.232, 18.679], [4.191, 13.292, 18.665], [1.832, 12.714, 18.648], [-0.496, 12.138, 18.664], [5.849, 11.557, 18.63], [3.519, 5.947, 20.67], [4.189, 8.269, 20.67], [1.843, 7.688, 20.67], [-0.503, 7.108, 20.67], [-2.849, 6.528, 20.67], [4.859, 10.591, 20.67], [2.513, 10.01, 20.67], [0.168, 9.43, 20.67], [-2.178, 8.85, 20.67], [5.53, 12.913, 20.67], [3.184, 12.332, 20.67], [0.838, 11.752, 20.67], [-1.508, 11.171, 20.67], [0.838, 6.721, 22.671], [1.508, 9.043, 22.671], [-0.838, 8.462, 22.671], [-3.184, 7.882, 22.671], [3.184, 7.302, 22.671], [2.178, 11.365, 22.671], [-0.168, 10.784, 22.671], [-2.514, 10.204, 22.671], [3.854, 9.624, 22.671], [-1.508, 6.141, 22.671], [0.503, 13.106, 22.671], [6.87, 12.526, 22.671], [4.524, 11.945, 22.671]]}, "run_times": ["search of a film's placings with PET-MAD (88 atoms): 68 s on 16 vCPUs (AMD EPYC).", "r²SCAN+rVV10 relaxation of a slab, 5 runs (36 to 88 atoms): 43 to 2,175 s each on 16 vCPUs (AMD EPYC, Intel Xeon).", "r²SCAN+rVV10 levels of a slab (88 atoms): 214 s on 16 vCPUs (AMD EPYC)."]}